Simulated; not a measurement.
{"formula": "Sr2CuOsO6", "space_group": "I4/m", "property": "magnetic ordering temperature, exchange couplings and magnons", "method": {"name": "r²SCAN linear response, with a classical Monte Carlo", "program": "The DFT code and UppASD 6.0.2"}, "notes": ["These values belong to the calculated collinear order, which may well not be the real one, and another order would have others.", "The spins are turned slightly, with all the electrons free to relax, and the energy is mapped on E = −Σ J e·e over pairs of unit vectors, so a positive J favours parallel spins.", "The response leaves out the U with which the crystal was relaxed.", "The Curie–Weiss temperature is much rougher than an ordering temperature, and can have the wrong sign where couplings compete.", "A coupling's neighbours are the number of such pairs that an atom of its first site has, on average.", "An element's sites are numbered as they come in the structure.", "The values leave out spin–orbit coupling.", "The remaining notes are on the crystal's structure and ground state.", "The magnetic orders were compared without spin–orbit coupling, which is strong on Os, and can change which is lowest.", "r²SCAN+U can choose the wrong magnetic order, or give one to a crystal that really has none."], "caution": "Some of these results are doubtful; see the notes after them.", "values": {"curie_temperature_K": 152, "mean_field_temperature_K": 195, "curie_weiss_temperature_K": 82, "model_keeps_the_order": true, "magnon_bandwidth_meV": 151, "spin_wave_stiffness_meV_Å2": 632, "exchange_stiffness_pJ_per_m": 2.1, "mean_spins_with_what_they_induce_μB": {"Cu": 0.81, "Os": 1.81}, "chief_couplings": [{"pair": "Cu–Os", "distance_Å": 3.79, "neighbours": 4, "spins": "opposed", "J_meV": -5.92}, {"pair": "Cu–Os", "distance_Å": 4.28, "neighbours": 2, "spins": "opposed", "J_meV": 1.52}, {"pair": "Cu–Cu", "distance_Å": 5.36, "neighbours": 4, "spins": "parallel", "J_meV": 4.92}, {"pair": "Os–Os", "distance_Å": 5.36, "neighbours": 4, "spins": "parallel", "J_meV": 0.81}, {"pair": "Os–Os", "distance_Å": 5.72, "neighbours": 8, "spins": "parallel", "J_meV": 3.65}, {"pair": "Os–Os", "distance_Å": 7.58, "neighbours": 4, "spins": "parallel", "J_meV": 2.22}]}, "measured": ["The measured Weiss temperature is −40 K, from a Curie–Weiss fit (quoted by Feng et al., arXiv:1612.05041, 2016).", "A measured Weiss temperature is the intercept of a fit, and depends on the range that is fitted and on the crystal field as well as on the exchange.", "Measured: Curie-Weiss temperature -40 K (from a Curie–Weiss fit)."], "structure": {"cell": {"a": 5.358, "c": 8.568}, "sites": [["Sr", "4d", 0, 0.5, 0.25], ["Cu", "2a", 0, 0, 0], ["Os", "2b", 0, 0, 0.5], ["O", "4e", 0, 0, 0.2738], ["O", "8h", 0.1993, 0.3095, 0]], "relaxed_in": "r²SCAN+U (U = 3 eV on Cu)", "starting_structure": "a calculated one from the Materials Project"}, "ground_state": {"method": "r²SCAN+U", "program": "dft", "energy_above_hull_meV_per_atom": 12, "magnetic_order": "ferrimagnetic"}, "notes_on_the_results": {"notes": ["An oxide or a halide without a gap is often a false metal, whose couplings can be far from the real crystal's.", "In this calculation it is a metal. The moment on O1 (0.12 μB) counts as induced, and not as a spin. Induced moments are by Hirshfeld's partitioning.", "All of one atom's couplings add up to: Cu +41.1, Os +56.6 meV. In such a sum each counts as positive where it favours this order. The model fades them out between 12 and 24 Å, and each sum is of the faded ones, though the chief couplings are given whole. In the model, parallel spins lie 19 meV per spin above this order, with the structure held.", "In the model this order is stable against every small turn, so no spiral, canting or other order lies lower.", "Pairs with the small moments of Cu carry 64% of the couplings. Such moments change their size as they turn, which the model leaves out, so the temperatures are rough. In a ferrimagnet the Curie–Weiss temperature describes only the susceptibility far above the transition, and says little about the transition itself.", "The magnons are from linear spin-wave theory without anisotropy. Their stiffness is the geometric mean of three principal values that run from 310 to 900 meV Å². The higher magnons would be broadened by the electrons' spin flips.", "The response is on a k-mesh of 729 points, with a smearing of 0.1 eV.", "A metal's distant couplings converge slowly. In our test on 142 metals of up to 16 atoms, by the force theorem, a k-mesh 1.5 times as fine, with the couplings faded out by 36 Å, changed the mean-field temperature by a median 1%. It changed those stiffnesses and magnon speeds that we would give as values by a median 3%, and one in ten by over 14%, and it reversed the order's stability against small turns in 9 of the metals.", "The remaining notes are on the crystal's structure and ground state.", "The crystal comes out as a metal with its U, which suits insulators: a U favours moments, and an order of charges or orbitals that would open a gap can be missed."]}, "run_times": {"this_property": ["r²SCAN single point (10 atoms, 5×5×5 k-mesh, spin-polarised, light settings): 12 s on 4 vCPUs (AMD EPYC).", "r²SCAN single point with exchange couplings (10 atoms, 9×9×9 k-mesh, spin-polarised): 5.0 min on 8 vCPUs (Intel Xeon).", "UppASD, classical Heisenberg Monte Carlo temperature scan with the model's ground state and spin waves (2 spins and 938 couplings per cell, supercells of some thousands of spins): 4.8 min on 2 vCPUs (AMD EPYC).", "Together these used 51 vCPU-minutes."]}}